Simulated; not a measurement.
{"formula": "Cu2Au2Si", "space_group": "Fmm2", "property": "plasma frequency and Fermi velocity", "method": {"name": "r²SCAN", "program": "The DFT code and BoltzTraP2 26.3.1", "known_error": "In our tests on 28 metals, its plasma frequencies missed the measured ones by 13% in the median and were mostly too high, most of all in the magnets Fe and FeSn, at 1.7 and 2.6 times the measured."}, "notes": ["BoltzTraP2 interpolated the bands from 440 irreducible k-points. The sums over the Fermi surface are at 300 K, without spin–orbit coupling. The plasma frequency is Drude's, unscreened. All electrons are taken to have one mean free path λ, which isn't calculated. Correlations that make electrons heavier are left out."], "structure": {"cell": {"a": 7.191, "b": 7.678, "c": 5.58}, "sites": [["Cu", "8d", 0.1959, 0, 0], ["Au", "8c", 0, 0.197, 0.318], ["Si", "4a", 0, 0, 0.6671]], "relaxed_in": "r²SCAN", "starting_structure": "a calculated one from the Alexandria database"}, "values": {"plasma_frequency_eV": 3.83, "rms_fermi_velocity_1e5_m_per_s": 8.0, "resistivity_times_mean_free_path_1e-16_ohm_m2": 28.4, "lowest_plasma_frequency_eV": 3.34, "highest_plasma_frequency_eV": 4.12, "resistivity_times_mean_free_path_along_best_axis_1e-16_ohm_m2": 25.6, "resistivity_times_mean_free_path_along_worst_axis_1e-16_ohm_m2": 34.9}, "ground_state": {"method": "r²SCAN", "program": "dft", "energy_above_hull_meV_per_atom": 58, "magnetic_order": "none"}, "notes_on_the_results": {"notes": ["The plasma frequency is 4.12 eV along c, 3.97 along b and 3.34 along a, with a root mean square of 3.83. On their own k-mesh, these sums have 0.14 states per eV and atom at the Fermi level.", "The resistivity times λ is 25.6 × 10⁻¹⁶ Ω m² along c, 26.5 along b and 34.9 along a, with a harmonic mean of 28.4."]}, "run_times": {"this_property": ["r²SCAN single point with band energies, 3 runs (5 atoms, 588 k-points): from 19 s (bands at 171 k-points) to 36 s (bands at 440 k-points) on 4 vCPUs (AMD EPYC), summing to 86 s.", "BoltzTraP2, band interpolation and Boltzmann transport, 2 runs (5 atoms, 5 bands): 11 s (171 irreducible k-points) and 12 s (440 irreducible k-points) on 4 vCPUs (AMD EPYC).", "Together these used 7.3 vCPU-minutes."]}}